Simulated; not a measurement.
{"formula": "Sr4Sn4O11", "space_group": "P1", "property": "refractive index and optical absorption", "method": {"name": "r²SCAN by independent particles, moved to HSE06's gap, without excitons, local fields, phonons or spin–orbit coupling", "program": "dft", "known_error": "In our tests on 54 crystals with direct gaps over 1.2 eV, it missed the refractive index measured below the gap by 3% on average, while Abbe numbers were about a quarter too high, and absorption near the edge was often only half the measured."}, "notes": ["The onsets share the error of HSE06's gap. In our tests on 31 oxides and halides of Zn, Cd, Ga, In, Ge, Sn or Sb, HSE06's gap was nearly always narrower than the measured one, by 0.55 eV on average.", "Coordinates of k are in the reciprocal axes of the conventional cell.", "The remaining notes are on the crystal's structure and ground state.", "The gap of an oxide of Zn, Cd, In or tetravalent Sn in r²SCAN is often half the real one."], "values": {"refractive_index_at_long_wavelengths": 2.17, "electronic_permittivity": 4.73, "refractive_index_at_589_nm": 2.74, "refractive_index_at_589_nm_by_polarisation": {"nearly perpendicular to the ab plane": 2.18, "at 41° from a": 2.69, "at 43° from b": 3.24}, "birefringence_at_long_wavelengths": 0.14, "birefringence_at_589_nm": 1.067, "abbe_number": null, "onset_of_direct_absorption_at_1_per_μm_eV": 2.11, "onset_above_band_gap_eV": 0.18, "onset_of_direct_absorption_at_10_per_μm_eV": 2.22, "direct_absorption_at_589_nm_per_μm": 0, "efficiency_of_an_ideal_solar_cell_0.5_μm_thick_by_direct_absorption_percent": 18.2}, "structure": {"cell": {"a": 5.747, "b": 5.7, "c": 8.214, "alpha": 89.32, "beta": 90.28, "gamma": 88.17}, "sites": [["Sr", "1a", 0, 0, 0], ["Sr", "1a", 0.005, 0.0402, 0.4917], ["Sr", "1a", 0.5056, 0.5621, 0.4919], ["Sr", "1a", 0.5125, 0.5194, 0.0011], ["Sn", "1a", 0.0113, 0.5227, 0.246], ["Sn", "1a", -0.0056, 0.5351, 0.747], ["Sn", "1a", 0.491, 0.0545, 0.7406], ["Sn", "1a", 0.5094, 0.0286, 0.2449], ["O", "1a", 0.0768, 0.531, -0.0051], ["O", "1a", 0.2262, 0.8054, 0.2761], ["O", "1a", 0.2371, 0.7741, 0.7084], ["O", "1a", 0.2952, 0.3114, 0.2906], ["O", "1a", 0.4427, 0.0465, 0.0028], ["O", "1a", 0.5812, -0.0035, 0.4863], ["O", "1a", 0.7291, 0.7407, 0.2074], ["O", "1a", 0.7179, 0.758, 0.7822], ["O", "1a", 0.8205, 0.2385, 0.7722], ["O", "1a", 0.7966, 0.2431, 0.2139], ["O", "1a", 0.9478, 0.5096, 0.4964]], "relaxed_in": "r²SCAN", "starting_structure": "a calculated one from the Open Quantum Materials Database"}, "ground_state": {"method": "r²SCAN", "program": "dft", "energy_above_hull_meV_per_atom": 76, "magnetic_order": "none"}, "notes_on_the_results": {"notes": ["Every transition is moved up by 0.48 eV, which makes the least direct gap 2.11 eV, as in HSE06. The band gap in HSE06 is 1.93 eV, and without phonons nothing is absorbed between the two.", "The transition across r²SCAN's least direct gap, at the zone-boundary point k = (0.5, 0.5, 0), is allowed: its Kane energy 2|p|²/m is 1.05 eV, as a mean over polarisations.", "Some polarisation reaches 1 per μm at 2.11 eV, and at 3.07 eV all of them do, a spread of 0.96 eV. The first polarisation lies at 42° from b and the last nearly perpendicular to the ab plane, 89° apart.", "Up to 9 eV, the mean ε₂, smoothed, has peaks of 4.4 at 2.6 eV, 1.4 at 3.6 eV and 3.6 at 5.0 eV.", "The mean index rises by 0.0978 from 656 to 486 nm, for an Abbe number of 18.0, which doesn't count, since the crystal absorbs at or near those wavelengths.", "Sunlight (AM1.5G) offers 16.1 mA/cm² above the band gap of 1.93 eV, of which a film 500 nm thick on a mirror, with no reflection at its front, absorbs 12.1 by direct transitions. With only the radiative loss of a perfect absorber with that gap, a film's efficiency would be 18.2%."]}, "run_times": {"this_property": ["HSE06 single point with band energies (19 atoms, 60 k-points, bands at 3 k-points): 68 s on 16 vCPUs (AMD EPYC).", "r²SCAN single point with independent-particle optics, 2 runs (19 atoms, 64 k-points): 20 s (1 k-point for the optics, 48 empty bands) and 6.7 min (78 empty bands) on 16 vCPUs (AMD EPYC).", "Together these used 2.2 vCPU-hours."]}}